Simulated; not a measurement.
{"property": "adsorption energy", "adsorbate": "SiCl4", "adsorbate_name": "silicon tetrachloride", "adsorbate_formula": "Cl4Si", "surface": "bare Ir(111)", "series": ["Adsorption of the chlorosilanes on bare Ir(111), changing the number of Cl", "Adsorption of the methylchlorosilanes on bare Ir(111), changing the number of Cl", "Adsorption of the compounds SiX4 on bare Ir(111), changing the ligands", "Adsorption of the compounds MCl4 on bare Ir(111), changing the central atom M", "Adsorption of SiCl4 on the close-packed faces of bare metals, changing the metal"], "definition": "The energy of the slab with one adsorbate, less those of the relaxed clean slab and the free adsorbate, so that a negative one means binding. It has no zero-point, thermal or spin–orbit term.", "method": "Plane-wave PAW DFT, with a dipole correction and Gaussian smearing of 0.2 eV, extrapolated to none. r²SCAN+rVV10 relaxed the slabs at a cutoff of 570 eV with a shifted 2×2 mesh, and their energies are single points with a shifted 3×3 mesh. rev-vdW-DF2 and vdW-DF2 each relaxed the lowest structure and its references again, with no search of its own (so a looser form may be lower in it) and with the slab scaled to its own lattice, at 510 eV (570 for vdW-DF2). The free adsorbate is in a box, at Γ with 0.01 eV of smearing. The DFT code's cutoffs are the middle of a smooth edge, and its single points have its search for lower electronic states. The slab's runs have no spin.", "slab": "The slab was cut from the bulk crystal, with 4 atomic layers. The lowest 2 are held at the bulk's places. Its cell has 64 Ir, and one adsorbate on one side, which is 0.98 per nm².", "search": "The learned potential PET-MAD with D3 and another learned potential proposed poses from 208 starts and 48 further moves. DFT took a few steps in 9 trials, and went on to relax 5. The search was for the whole molecule, and didn't look for its reactions, whose products may lie much lower. Starts were put in contact, so a barrier may lie between the gas and a structure here.", "known_errors": "Against 16 measured energies of NH₃ and small organic molecules on Cu, Ag, Au and Pt, r²SCAN+rVV10 failed our check. It missed them by 0.22 eV on average (31% of their mean), always binding too strongly, and changes between like cases by 0.22 eV (42%). The other methods' errors in the energies were 11% in rev-vdW-DF2, 34% in vdW-DF2 and 55% in RPBE (4 cases). None of those adsorbates had Cl or Si. Against the RPA on its own structures, on Cu, Ru, Mo and TiN, r²SCAN+rVV10 bound molecules more strongly by 0.42 eV on average (44%, in 38 cases), and atoms and radicals by 0.45 eV (12%, in 17). rev-vdW-DF2 did so by 21% and 13%. In 70 random cases, two searches that were at least as thorough as this one differed by over 0.05 eV in five (by up to 1.2 eV, or about 50%), and in a sixth only one of them found a minimum with the molecule whole. So a lower structure is missed in a few per cent or more. In 25 cases, 1.3 to 2 times the area moved the energy by 0.02 eV on average (1%), and 0.19 at most. On ten metallic faces two more held layers moved CO's and O's energies by 0.06 eV on average (2%), and by 0.13 at most. ", "adsorption_energy_eV": {"vdW-DF2": null}, "why_null": {"vdW-DF2": "It didn't keep this form in that functional. It is split into Cl3Si (bonded to the surface's Ir) and Cl (bonded to the surface's Ir). Within the adsorbate 1 Si–Cl bond opened."}, "lower_product_from_another_start": {"about": "So in r²SCAN+rVV10 the whole adsorbate is at best metastable. The barrier to this wasn't calculated and may be high, and other products may lie lower.", "binding": "It is split into Cl3Si (bonded to the surface's Ir) and Cl (bonded to the surface's Ir). Within the adsorbate 1 Si–Cl bond opened.", "energy_from_the_same_zero_eV": {"r²SCAN+rVV10": -2.1}}, "log10_of_the_desorption_rate_per_s": {"about": "Only an estimate, which takes the binding energy for the barrier. Its prefactor of 1e16 per second is assumed, and could be off by two or three powers of ten. Each 0.1 eV of error in the energy is about another, and r²SCAN+rVV10 mostly binds too strongly, so the true rate is probably higher, and may lie outside the range. A reaction may come first.", "150 °C": {"r²SCAN+rVV10": 3, "range_over_the_functionals": [3, 5]}, "300 °C": {"r²SCAN+rVV10": 7, "range_over_the_functionals": [7, 8]}}, "in_r²SCAN+rVV10": {"geometry": {"about": "A bond here is a distance within 0.4 Å of the sum of two covalent radii, or 0.3 Å with H.", "binding": "Its Si is bonded to 1 Ir of the surface; 3 of its Cl are each bonded to 1 Ir of the surface.", "bonds_to_the_surface": {"adsorbate Si (which had bonds to 4 Cl) to surface Ir": {"ang": [2.33], "bond_index_ICOBI": [0.64]}, "adsorbate Cl (which had bonds to 1 Si) to surface Ir": {"ang": [2.42, 2.42, 2.42], "bond_index_ICOBI": [0.34, 0.34, 0.34]}}, "height_of_its_lowest_Si_over_the_outermost_Ir_ang": 2.38, "its_most_changed_bonds_free_and_adsorbed_ang": {"Si–Cl": [[2.022, 2.359], [2.022, 2.353], [2.022, 2.347], [2.022, 2.079]]}, "largest_move_in_the_slab_but_for_H_ang": {"Ir": 0.07}, "shortest_distance_to_its_periodic_images_ang": 7.58}, "parts_of_the_energy_eV": {"straining_the_slab": 0.19, "straining_the_adsorbate": 3.92, "joining_the_two_in_those_shapes": -5.18}, "rVV10's_term_within_the_whole_eV": -0.73, "bader_charges_e": {"net_on_the_adsorbate's_atoms": -0.17, "at_its_closest_bonds_before_and_after": {"adsorbate Si (which had bonds to 4 Cl)": [3.03, 2.18], "adsorbate Cl (which had bonds to 1 Si)": [-0.76, -0.54], "surface Ir": [-0.07, -0.38]}}, "dipole_of_the_free_adsorbate_debye": 0.0, "work_function_clean_and_covered_eV": [5.63, 5.56], "d_band_centre_of_the_clean_site_from_the_fermi_level_eV": {"Ir": -2.32}, "vibrations": {"about": "Harmonic and unscaled. The slab is fixed but for atoms bonded to the adsorbate (unless 6.5 or more times as heavy as their partner), so some modes are partly the slab's. The zero-point change is with all of it fixed. The adsorbed list has only modes with over 12% of their kinetic energy on the adsorbate. Modes against the surface are rough, and those under 100 cm⁻¹ aren't listed.", "free_per_cm": [614, 611, 611, 416, 218, 218, 218, 145, 145], "adsorbed_per_cm": [549, 290, 290, 288, 218, 205, 201, 174, 172, 165, 136, 119], "change_of_zero_point_energy_on_adsorption_eV": -0.02}, "structure": {"about": "In Å, from the slab's nearest atom, with z along the outward normal.", "cell_ang": [[10.844, 0.0, 0.0], [-5.422, 9.391, 0.0], [0.0, 0.0, 28.0]], "adsorbate": ["Si -0.01 0.00 2.33", "Cl 0.00 0.00 4.41", "Cl -2.35 0.01 2.41", "Cl 1.16 2.04 2.41", "Cl 1.16 -2.05 2.41"], "nearest_atoms_of_the_slab": ["Ir 0.00 0.00 0.00", "Ir 1.36 -2.35 0.02", "Ir 1.36 2.35 0.02", "Ir -2.71 -0.01 0.02", "Ir -1.37 -2.39 -0.07", "Ir -1.39 2.38 -0.08", "Ir 2.75 0.00 -0.08", "Ir 0.00 4.71 -0.06", "Ir -0.01 -4.71 -0.06", "Ir -4.08 2.36 -0.06", "Ir -4.08 -2.36 -0.06", "Ir 4.08 2.35 -0.06", "Ir 4.08 -2.35 -0.06"]}}, "as_the_other_functionals_relaxed_it": {"rev-vdW-DF2": {"lattice_longer_by_percent": 0.6, "bond_from_its_Si_to_Ir_ang": 2.35}}, "orbital_levels_from_the_vacuum_eV": {"about": "An empty level within 1.2 eV of the vacuum is left out.", "r²SCAN+rVV10": {"free_adsorbate": {"highest_filled": -8.47, "lowest_empty": -1.39}}}, "runs_below": "They are those on the slab with its adsorbate, and any that ran out of memory. The references' had like inputs, and are left out with their warnings. The first steps were stopped after six on purpose, which the DFT code can call a failure.", "run_times": ["relaxations with a learned potential, and not DFT (69 atoms): 23 s on one shared H100.", "search for poses with the learned potential PET-MAD-S 1.6.0 and D3 (69 atoms): 1,060 s on 16 vCPUs (AMD EPYC).", "r²SCAN+rVV10 first steps from several poses in the DFT code, 3 runs (69 atoms): 411 to 569 s each on 8 vCPUs (AMD EPYC).", "r²SCAN+rVV10 relaxation, 2 runs (69 atoms): 226 to 322 s each on 8 vCPUs (AMD EPYC).", "r²SCAN+rVV10 forces at displaced structures, for vibrations, in the DFT code, 2 runs (69 atoms): 4,111 to 5,361 s each on 8 vCPUs (AMD EPYC).", "r²SCAN+rVV10 single point, 2 runs (69 atoms): 421 to 832 s each on 8 vCPUs (AMD EPYC).", "rev-vdW-DF2 relaxation, 2 runs (69 atoms): 119 to 158 s each on 8 vCPUs (AMD EPYC).", "rev-vdW-DF2 single point, 2 runs (69 atoms): 109 to 158 s each on 8 vCPUs (AMD EPYC).", "vdW-DF2 relaxation, 2 runs (69 atoms): 663 to 816 s each on 8 vCPUs (AMD EPYC).", "vdW-DF2 single point, 2 runs (69 atoms): 156 to 170 s each on 8 vCPUs (AMD EPYC)."]}